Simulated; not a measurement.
{"property": "XPS core-level shifts at a defect", "host": "β-Ga₂O₃", "formula": "Ga2O3", "space_group": "C2/m", "defect": "N on a site of O next to an interstitial Ga", "symbol": "N_O–Ga_i(+2)", "charge": 2, "series": ["Core-level shifts of N in β-Ga₂O₃", "Core-level shifts of the host's atoms around a guest on a site of O next to an interstitial Ga in β-Ga₂O₃"], "method": "Every value is calculated by DFT, and not measured, in the plane-wave PAW program VASP 6.6.1. The cell has 170 sites, on a lattice from r²SCAN in our DFT code, with one mean-value k-point, a cutoff of 410 eV, a finer grid for the density than usual and the PAW files Ga_d_GW, N and O. The start is the lowest state of this charge in an earlier search of many sites, shapes and spins, in r²SCAN and HSE06. Its relaxation is in the meta-GGA r²SCAN, as a closed shell. That state's bonds, charges and core levels are used to choose at most three atoms, within 5.5 Å of the defect. On that structure, r²SCAN, the screened hybrid HSE06 and the GGA PBEsol give each one's binding energy as the difference of two total energies (ΔSCF), without and with a whole core hole. Its electron leaves the cell, the valence electrons relax, and the atoms and the other core electrons are held. The hole has no spin, and there is no spin–orbit coupling. Such an energy holds a constant of the PAW file, so only its shift is given, from a reference in the same supercell. Our own code aligns each cell with the perfect one by its far atoms' core levels, and takes out the potential of a charged defect's images, as Kumagai and Oba's point charges (Phys. Rev. B 89, 195205) in the crystal's calculated static permittivity. Bader charges are from critic2, with the smooth valence density summed in the whole density's basins, so they can differ from all-electron ones. The warm-ups start from neutral atoms' density, which in a charged cell draws a harmless warning from VASP's mixer (BRMIX).", "definitions": "A positive shift is to a higher binding energy. It's that between two peaks of one sample, with one Fermi level, in the limit of few defects. A defect that moves the Fermi level also moves all the peaks together, which isn't counted. A charged defect's own potential is counted, with no screening by free carriers or by a nearby defect of the other sign. The initial-state part is from the Kohn–Sham core level in the ground state, and the screening part is the rest, which is negative where the electrons screen the hole better than at the reference. The final state is the one that an SCF with a closed shell reached, and there are no satellites, widths or intensities. Few atoms lie beside a dilute defect, so a shift doesn't show that its peak could be seen. A small v is a vacancy.", "lab_check": "This method missed its lab check, whose mark was a mean miss of 25%. On 36 shifts of a host's atom with one or two known bonds changed, r²SCAN's mean miss was 0.63 eV, or 56% of the measured shifts' mean size (59% in HSE06 and 52% in PBEsol). Of the 34 that were measured at 0.3 eV or more, it gave 33 the right sign and 1 almost no shift, but it gave the smaller shift of Si–H in silicon the wrong sign. All are lines of O, C, Si, Ge or As, so no metal's line was checked, and none was measured at a lone defect in a bulk crystal. They are of the same bond at a surface, at an interface or in a film, where its strain, screening and charge differ. Our shift was too large in 13 of the 14 where our defect was charged (mostly O–H), and too small in 15 of the 22 where it was neutral. On 6 shifts between two forms of a guest, mostly in heavily doped or implanted samples, r²SCAN's mean miss was 2.55 eV (89%), with every sign right. Most of that miss is from two shifts in SiO₂ between forms of opposite charge, which it made about 2.5 times too large.", "known_error": "In our tests in r²SCAN, a cell about twice as large moved 35 shifts at 16 charged defects by a mean 0.02 eV (1.5% of their mean size) and at most 0.08, and 12 shifts at 6 neutral ones by a mean 0.04 eV (6%) and at most 0.15, at a deep defect in silicon. A cutoff of 600 eV with harder PAW files for the light elements moved 20 shifts by a mean 0.01 eV (0.7%). Like atoms' core levels in the perfect cells differ by up to 0.04 eV, and mostly by under 0.01, so a shift of under 0.1 eV means little. Searching 61 defects again, with three times the random moves, found a lower state at 7 of their 183 stable charges (4%).", "lines": [{"line": "N 1s", "atom": "N3", "which": "the defect's own N", "neighbours_in_r²SCAN": "4 Ga at 1.81 to 1.98 Å", "Bader_charge_in_r²SCAN_e": -1.56, "against": "the line of N_O(-1) in the same crystal", "shift_eV": {"r²SCAN": 2.08, "HSE06": 2.12, "PBEsol": 1.97}, "agreement_between_methods": "The three methods agree on the sign. They span 0.15 eV, or 7% of their mean size.", "parts_in_r²SCAN_eV": {"initial_state": 2.03, "screening": 0.05}, "alignment_and_images_included_in_r²SCAN_eV": 0.96, "reference_sites_in_r²SCAN": [{"neighbours": "4 Ga at 1.85 to 1.97 Å", "Bader_charge_e": -1.59}]}, {"line": "Ga 2p", "atom": "Ga1", "which": "part of the defect itself, on no site of Ga's own or sharing one", "neighbours_in_r²SCAN": "1 N at 1.81 Å, 3 O at 1.85 to 1.90 Å and 1 Ga at 2.53 Å", "Bader_charge_in_r²SCAN_e": 1.74, "against": "the mean line of Ga's sites in the perfect crystal", "shift_eV": {"r²SCAN": 0.93, "HSE06": 0.93, "PBEsol": 0.93}, "agreement_between_methods": "The three methods agree on the sign. They span 0.00 eV, or 0% of their mean size.", "parts_in_r²SCAN_eV": {"initial_state": 1.26, "screening": -0.33}, "alignment_and_images_included_in_r²SCAN_eV": 0.66, "reference_sites_in_r²SCAN": [{"share": 0.5, "neighbours": "4 O at 1.84 to 1.87 Å", "Bader_charge_e": 1.91, "shift_from_the_mean_eV": 0.04}, {"share": 0.5, "neighbours": "6 O at 1.94 to 2.08 Å", "Bader_charge_e": 2.0, "shift_from_the_mean_eV": -0.04}]}, {"line": "O 1s", "atom": "O9", "which": "the O whose bonds the defect changes most, or one of several such, which is on or near a site of its own, 2.0 Å from the nearest part of the defect", "neighbours_in_r²SCAN": "4 Ga at 1.89 to 2.07 Å", "Bader_charge_in_r²SCAN_e": -1.3, "against": "the line of O on the same kind of site in the perfect crystal", "shift_eV": {"r²SCAN": 1.24, "HSE06": 1.27, "PBEsol": 1.2}, "shift_from_the_mean_line_of_all_its_sites_eV": {"r²SCAN": 1.02, "HSE06": 1.04, "PBEsol": 0.98}, "agreement_between_methods": "The three methods agree on the sign. They span 0.07 eV, or 6% of their mean size.", "parts_in_r²SCAN_eV": {"initial_state": 1.4, "screening": -0.16}, "alignment_and_images_included_in_r²SCAN_eV": 0.63, "reference_sites_in_r²SCAN": [{"share": 0.33, "neighbours": "4 Ga at 1.87 to 2.08 Å", "Bader_charge_e": -1.31, "shift_from_the_mean_eV": 0.1}, {"share": 0.33, "neighbours": "3 Ga at 1.84 to 1.94 Å", "Bader_charge_e": -1.3, "shift_from_the_mean_eV": 0.12}, {"is_this_atom's": true, "share": 0.33, "neighbours": "3 Ga at 1.84 to 1.94 Å", "Bader_charge_e": -1.3, "shift_from_the_mean_eV": -0.22}]}], "structure_in_r²SCAN": {"shape": "One Ga lies between the sites, with 1 N at 1.81 Å, 3 O at 1.85 to 1.90 Å and 1 Ga at 2.53 Å. One Ga lies between the sites, with 3 O at 1.83 to 1.96 Å and 1 N at 1.86 Å. One N lies on a 3-fold site of O, with 4 Ga at 1.81 to 1.98 Å. A 4-fold site of Ga is empty, 1.74 Å from the Ga, 1.18 Å from the Ga and 1.80 Å from the N. The empty site of Ga is of kind 1 of 2, which has 4 O at 1.84 to 1.87 Å in the perfect crystal. The site of O that holds N is of kind 3 of 3, which has 3 Ga at 1.84 to 1.94 Å in the perfect crystal.", "largest_force_eV_per_Å": 0.02, "triplet_above_the_closed_shell_at_this_structure_and_k_point_eV": 3.57, "nearest_and_most_shifted_atoms": {"columns": "atom, x, y and z (Å from the defect's middle), Bader charge (e), and initial-state shift (eV; Ga 2p, N 1s and O 1s) from its own site in the perfect crystal, or for one of the defect's own atoms from its reference", "rows": ["Ga1 -1.422 -0.009 0.183 +1.74 +1.26", "Ga2 1.288 0.007 0.168 +1.81 +0.88", "N3 -0.107 0.001 -1.058 -1.56 +2.03", "O4 1.309 1.578 1.100 -1.29 +0.51", "O5 1.304 -1.565 1.100 -1.29 +0.51", "O6 -1.312 0.002 2.030 -1.29 +0.70", "O7 -2.655 -1.448 0.109 -1.31 +1.38", "O8 -2.662 1.433 0.117 -1.31 +1.40", "O9 3.251 0.006 0.131 -1.30 +1.40", "Ga10 0.128 1.539 -2.274 +1.96 +0.51", "Ga11 0.131 -1.537 -2.280 +1.96 +0.50", "Ga12 -3.376 0.006 1.783 +1.93 +1.47", "O13 0.292 0.002 -3.660 -1.30 +0.46", "O14 2.069 1.508 -1.866 -1.30 +0.70", "O15 2.073 -1.494 -1.873 -1.30 +0.68", "Ga16 3.145 0.008 -1.756 +1.90 +0.96", "O17 -3.246 -1.592 2.775 -1.30 +0.91", "O18 -3.254 1.599 2.782 -1.30 +0.92"]}, "references": {"N_O(-1)": "One N lies on a 4-fold site of O, with 4 Ga at 1.85 to 1.97 Å. The site of O that holds N is of kind 1 of 3, which has 4 Ga at 1.87 to 2.07 Å in the perfect crystal."}, "primitive_cell_Å": ["0.0000 3.0398 0.0000", "-1.3888 0.0000 5.6410", "6.1283 -1.5199 0.0022"], "supercell_matrix": [[-2, -2, -1], [-4, 1, 0], [1, -1, -2]], "nearest_image_Å": 12.6}, "run_times": ["r²SCAN relaxation in VASP, with core levels and a triplet's single point, 2 runs (170 to 171 atoms): 1,278 to 1,375 s each on 16 vCPUs (AMD EPYC).", "r²SCAN relaxation of the perfect cell in VASP, with core levels (170 atoms): 1,010 s on 16 vCPUs (AMD EPYC).", "r²SCAN single point in VASP, and its Bader charges in critic2, 3 runs (170 to 171 atoms): 513 to 614 s each on 16 vCPUs (AMD EPYC).", "r²SCAN single points without a core hole and with each, in VASP, from a semilocal warm-up, 4 runs (170 to 171 atoms): 1,488 to 2,180 s each on 16 vCPUs (AMD EPYC).", "HSE06 single point without a core hole, in VASP, from a semilocal warm-up, 3 runs (170 to 171 atoms): 2,408 to 3,165 s each on 16 vCPUs (AMD EPYC, Intel Xeon).", "HSE06 single point with a core hole, in VASP, from a semilocal warm-up, 9 runs (170 to 171 atoms): 2,048 to 3,578 s each on 16 vCPUs (AMD EPYC, Intel Xeon).", "PBEsol single points without a core hole and with each, in VASP, from a semilocal warm-up, 4 runs (170 to 171 atoms): 427 to 858 s each on 16 vCPUs (AMD EPYC, Intel Xeon).", "PBEsol single point without a core hole, in VASP, from a semilocal warm-up (170 atoms): 371 s on 16 vCPUs (AMD EPYC)."]}